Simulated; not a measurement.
{"formula": "Co3OF5", "space_group": "Amm2", "property": "electric field gradients and quadrupole couplings", "method": {"name": "r²SCAN+U (U = 2.3 eV on Co)", "program": "dft", "known_error": "In our tests on 74 crystals, none a known magnet or with a U, 83 quadrupole couplings lay typically 10% from the measured ones, but small ones can be far off, and in four salts with nearly degenerate d orbitals Fe's Mössbauer splittings were mostly 1.6 to 3 times too large."}, "notes": ["The gradients are for atoms at rest. Vzz is the tensor's principal value of largest size. A coupling is the size of eQVzz/h, for the isotope's tabulated quadrupole moment Q (Stone, IAEA, INDC(NDS)-0833, 2021). A site's number counts its element's sites in the structure's order.", "The gradients are those of the magnetic state, whose order, uneven filling of the orbitals or slight distortion can give a site a gradient or an asymmetry that the structure's symmetry forbids. Where it makes a site's atoms differ, the largest is given. An NQR line leaves out the hyperfine field of that order, which would split it.", "The remaining notes are on the crystal's structure and ground state.", "In our tests on five chlorides and bromides, the gap in r²SCAN with a U was up to 1.5 eV too narrow. We have tested no fluoride, whose gap may be several eV too narrow.", "r²SCAN+U can choose the wrong magnetic order, or give one to a crystal that really has none."], "caution": "Some of these results are doubtful; see the notes after them.", "values": {"sites": {"Co1": {"Vzz_1e21_V_per_m2": -9.69, "asymmetry": 0.27, "Vzz_axis": "along a", "isotope": "59Co", "quadrupole_coupling_size_MHz": 98.4, "highest_NQR_line_MHz": 20.9}, "Co2": {"Vzz_1e21_V_per_m2": -10.3, "asymmetry": 0.51, "Vzz_axis": "along a", "isotope": "59Co", "quadrupole_coupling_size_MHz": 105, "highest_NQR_line_MHz": 21.8}, "Co3": {"Vzz_1e21_V_per_m2": -10.2, "asymmetry": 0.35, "Vzz_axis": "at 46° to its shortest bond (to O)", "isotope": "59Co", "quadrupole_coupling_size_MHz": 104, "highest_NQR_line_MHz": 22.0}, "Co4": {"Vzz_1e21_V_per_m2": 6.19, "asymmetry": 0.16, "Vzz_axis": "along c (towards a neighbouring O)", "isotope": "59Co", "quadrupole_coupling_size_MHz": 62.9, "highest_NQR_line_MHz": 13.4}, "O": {"Vzz_1e21_V_per_m2": -3.95, "asymmetry": 0.45, "isotope": "17O", "quadrupole_coupling_size_MHz": 2.44, "highest_NQR_line_MHz": 0.707}, "F1": {"Vzz_1e21_V_per_m2": -6.91, "asymmetry": 0.33}, "F2": {"Vzz_1e21_V_per_m2": -6.8, "asymmetry": 0.3}, "F3": {"Vzz_1e21_V_per_m2": -7.64, "asymmetry": 0.82}, "F4": {"Vzz_1e21_V_per_m2": -8.2, "asymmetry": 0.32}, "F5": {"Vzz_1e21_V_per_m2": -7.65, "asymmetry": 0.47}}}, "structure": {"cell": {"a": 9.428, "b": 6.697, "c": 6.422}, "sites": [["Co", "2a", 0, 0, 0], ["Co", "2b", 0.5, 0, 0.4996], ["Co", "4c", 0.1738, 0, 0.5], ["Co", "4c", 0.334, 0, 0.0365], ["O", "4c", 0.3357, 0, 0.3071], ["F", "2a", 0, 0, 0.3066], ["F", "2a", 0, 0, 0.6928], ["F", "4c", 0.3366, 0, 0.7232], ["F", "4e", 0.5, 0.1937, 0.0072], ["F", "8f", 0.1698, 0.1949, 0.0038]], "relaxed_in": "r²SCAN+U (U = 2.3 eV on Co)", "starting_structure": "a calculated one from the Materials Project"}, "ground_state": {"method": "r²SCAN+U", "program": "dft", "energy_above_hull_meV_per_atom": 44, "magnetic_order": "ferrimagnetic", "kind_of_order_is_decided_in_this_method": false}, "notes_on_the_results": {"notes": ["By Löwdin's projections, Co1's d orbitals hold 7.19 electrons, and dxy + dx²−y² − (dxz + dyz)/2 − dz² is −0.36, with z along the axis of Vzz; Co2's d orbitals hold 7.17 electrons, and dxy + dx²−y² − (dxz + dyz)/2 − dz² is −0.30, with z along the axis of Vzz; Co3's d orbitals hold 7.18 electrons, and dxy + dx²−y² − (dxz + dyz)/2 − dz² is −0.32, with z along the axis of Vzz. These counts move charge from anions to cations, so they compare only between sites with like neighbours, and to about 0.03 electron. A positive imbalance makes Vzz more positive, but uneven p orbitals, which aren't counted, often outweigh it.", "Where the asymmetry is near 1, Vzz's sign and axis say little.", "The remaining notes are on the crystal's structure and ground state.", "The electrons with a U may settle in several states, and this is the lowest that a search found in this cell."]}, "run_times": {"this_property": ["r²SCAN+U single point with electric field gradients (18 atoms, 196 k-points, spin-polarised): 80 s on 16 vCPUs (Intel Xeon).", "r²SCAN+U single point (18 atoms, 196 k-points, spin-polarised): 2.0 min on 16 vCPUs (Intel Xeon).", "Together these used 53 vCPU-minutes."]}}